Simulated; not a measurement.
{"formula": "Ti4Zn5Ga", "space_group": "C2/m", "property": "magnetic ground state among collinear orders", "method": {"name": "r²SCAN", "program": "dft", "known_error": "On metals with no moment on V to Ni or in an f shell in our tests, it told rightly whether a magnet has a net moment or is an antiferromagnet in 4 of 7, gave moments to 7 of 18 that have no magnetic order, and made weak magnets' moments several times too large. Its competing phases and elements may have used any of our builds. Put on one zero, their energies agreed within 0.13 meV per atom in nine of ten, but about one magnetic run in fifty ended in another state."}, "notes": ["The moments are spins alone, and a site's is that within a sphere whose radius is about 0.4 of its atom's shortest bond.", "A label such as Ti1 counts that element's sites, in the structure's order.", "r²SCAN can give a metal moments that are too large, or that the real one lacks, and can choose the wrong order."], "caution": "Some of these results are doubtful; see the notes after them.", "structure": {"cell": {"a": 14.275, "b": 3.899, "c": 5.599, "beta": 102.92}, "sites": [["Ti", "4i", 0.203, 0, 0.6083], ["Ti", "4i", 0.4004, 0, 0.2083], ["Zn", "2a", 0, 0, 0], ["Zn", "4i", 0.1982, 0, 0.0988], ["Zn", "4i", 0.3999, 0, 0.7073], ["Ga", "2c", 0, 0, 0.5]], "relaxed_in": "r²SCAN", "starting_structure": "a calculated one from the Alexandria database"}, "values": {"magnetic_order": "antiferromagnetic", "kind_of_order_is_decided_in_this_method": true, "net_moment_μB_per_formula_unit": 0.0, "site_moments_μB": {"Ti1": [0.82, -0.82], "Ti2": [0.55, -0.55]}, "list_of_orders": [{"order": "the ground state's order (spins opposed in none of the Ti1–Ti2 pairs at 2.78 Å, none of the Ti1–Ti1 pairs at 2.79 Å, none of the Ti2–Ti2 pairs at 3.82 Å and all of the Ti1–Ti2 pairs at 3.86 Å)", "energy_meV_per_magnetic_atom": -6.5}, {"order": "spins opposed in none of the Ti1–Ti2 pairs at 2.78 Å, none of the Ti1–Ti1 pairs at 2.79 Å, all of the Ti2–Ti2 pairs at 3.82 Å and none of the Ti1–Ti2 pairs at 3.86 Å", "energy_meV_per_magnetic_atom": -5.5}, {"order": "spins opposed in none of the Ti1–Ti2 pairs at 2.78 Å, none of the Ti1–Ti1 pairs at 2.79 Å, all of the Ti2–Ti2 pairs at 3.82 Å and all of the Ti1–Ti2 pairs at 3.86 Å", "energy_meV_per_magnetic_atom": -5.3}, {"order": "parallel spins", "energy_meV_per_magnetic_atom": 0}, {"order": "spins opposed in all of the Ti1–Ti2 pairs at 2.78 Å, none of the Ti1–Ti1 pairs at 2.79 Å, none of the Ti2–Ti2 pairs at 3.82 Å and none of the Ti1–Ti2 pairs at 3.86 Å (0.5 μB on Ti)", "energy_meV_per_magnetic_atom": 41}]}, "ground_state": {"method": "r²SCAN", "program": "dft", "energy_above_hull_meV_per_atom": 74}, "notes_on_the_results": {"notes": ["By their coarse meshes of k-points, the list's energies can be several meV off.", "Spins are parallel out to 3.82 Å, and opposed in all of the Ti1–Ti2 pairs at 3.87 Å and in none of the Ti1–Ti1 pairs at 3.90 Å.", "This is the lowest state found from 28 collinear starts. The list's distances and energies, per Ti, are from rougher runs with fewer k-points, on the structure relaxed from parallel spins. With the two compared states relaxed and with the full k-points, this state lies 7.3 meV per Ti below parallel spins. The list leaves out further states, from +4.7 up."]}}